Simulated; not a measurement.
{"formula": "Fe2V3Sb(PO4)6", "space_group": "P1", "property": "Bader charges", "method": {"name": "r²SCAN+U (U = 2.5 eV on Fe and 1 eV on V), with Bader's analysis of the density", "program": "our DFT code", "known_error": "In our tests on over 100 crystals, our DFT code's and VASP's mean charges of an element differed by 0.01 e in the median, and by about 0.3 e at most, in perchlorates, where our DFT code's match a calculation with all the electrons."}, "notes": ["Sites are numbered by element in the order of the structure's list, and are given only where an element's atoms differ by 0.05 e or more.", "A Bader charge is not an oxidation state: in a salt it's usually smaller, and in an alloy it also counts how the atoms share the space.", "Our own script averages the atoms' charges, and gives any maximum of the density on a bond between two like atoms of a non-metal or metalloid to those atoms.", "The values leave out spin–orbit coupling.", "The remaining notes are on the crystal's structure and ground state.", "In our tests on oxides, the gap in r²SCAN with a U missed measured ones by 0.5 eV on average, and was about as often too wide as too narrow.", "r²SCAN+U can choose the wrong magnetic order, or give one to a crystal that really has none.", "With a U, an order of the d orbitals can distort a crystal far more than it really does."], "caution": "The crystal's structure or ground state is in some doubt; see the notes after the results.", "values": {"mean_charges_e": {"Fe": 1.57, "V": 2.08, "Sb": 3.25, "P": 3.9, "O": -1.5}, "charges_of_unlike_sites_e": {"O1": -1.51, "O2": -1.51, "O3": -1.5, "O4": -1.5, "O5": -1.52, "O6": -1.52, "O7": -1.51, "O8": -1.5, "O9": -1.46, "O10": -1.51, "O11": -1.48, "O12": -1.52, "O13": -1.46, "O14": -1.51, "O15": -1.51, "O16": -1.48, "O17": -1.52, "O18": -1.47, "O19": -1.52, "O20": -1.47, "O21": -1.51, "O22": -1.51, "O23": -1.52, "O24": -1.53}, "mean_basin_volumes_Å3": {"Fe": 11.4, "V": 7.8, "Sb": 8.7, "P": 2.8, "O": 15.3}}, "structure": {"cell": {"a": 8.454, "b": 8.574, "c": 8.583, "alpha": 119.86, "beta": 119.5, "gamma": 90.09}, "sites": [["Fe", "1a", 0, 0, 0], ["Fe", "1a", 0.4958, 0.5071, 0.0103], ["V", "1a", 0.1444, 0.8586, 0.7174], ["V", "1a", 0.3573, 0.6413, 0.2842], ["V", "1a", 0.8583, 0.1419, 0.281], ["Sb", "1a", 0.6437, 0.3573, 0.7144], ["P", "1a", 0.047, 0.5431, 0.7881], ["P", "1a", 0.2481, 0.0388, 0.4968], ["P", "1a", 0.4549, 0.2468, 0.2043], ["P", "1a", 0.5461, 0.7521, 0.7893], ["P", "1a", 0.7555, 0.9563, 0.5003], ["P", "1a", 0.9592, 0.4594, 0.2095], ["O", "1a", 0.0599, 0.739, 0.8265], ["O", "1a", 0.0922, 0.0639, 0.3249], ["O", "1a", 0.1094, 0.4955, 0.1735], ["O", "1a", 0.1942, 0.0109, 0.6267], ["O", "1a", 0.2405, 0.555, 0.9643], ["O", "1a", 0.2568, 0.0919, 0.0368], ["O", "1a", 0.317, 0.8878, 0.3842], ["O", "1a", 0.3896, 0.811, 0.8192], ["O", "1a", 0.4153, 0.2413, 0.6797], ["O", "1a", 0.4469, 0.4138, 0.1811], ["O", "1a", 0.4944, 0.3113, 0.4289], ["O", "1a", 0.5051, 0.6824, 0.5707], ["O", "1a", 0.5609, 0.5842, 0.8242], ["O", "1a", 0.5895, 0.7656, 0.3239], ["O", "1a", 0.6103, 0.1782, 0.1812], ["O", "1a", 0.6906, 0.1168, 0.6251], ["O", "1a", 0.7457, 0.9066, 0.9669], ["O", "1a", 0.7544, 0.4394, 0.0223], ["O", "1a", 0.8175, 0.0027, 0.3881], ["O", "1a", 0.8876, 0.5099, 0.8225], ["O", "1a", 0.913, 0.9421, 0.6812], ["O", "1a", 0.9376, 0.2627, 0.1703], ["O", "1a", 0.9885, 0.617, 0.4178], ["O", "1a", 0.9965, 0.3867, 0.5687]], "relaxed_in": "r²SCAN+U (U = 2.5 eV on Fe and 1 eV on V)", "starting_structure": "a calculated one from the Materials Project"}, "ground_state": {"method": "r²SCAN+U", "program": "our DFT code", "energy_above_hull_meV_per_atom": 31, "magnetic_order": "ferrimagnetic", "kind_of_order_is_decided_in_this_method": false}, "notes_on_the_results": {"notes": ["The remaining notes are on the crystal's structure and ground state.", "The crystal's relaxation began in space group R3 with 36 atoms in the primitive cell, and didn't keep that symmetry.", "The magnetic order is undecided, since the lowest states are too close to rank with confidence."]}, "run_times": {"this_property": ["Our DFT code, r²SCAN+U single point with Bader charges (36 atoms, 144 k-points, spin-polarised): 7.0 min on 16 vCPUs (AMD EPYC)."]}}